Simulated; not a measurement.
{"formula": "Co3C", "space_group": "Pnma", "property": "vacancy", "of": {"defect": "C vacancy", "charge": 0}, "method": {"name": "r²SCAN supercell, relaxed in a fixed cell", "program": "dft", "known_error": "In 25 pure metals the vacancy's energy was 0.3 eV from the measured one on average and up to 1.1 eV off; no alloy or metallic compound was checked, and of magnetic compounds only two oxides, whose O vacancies were 0.3 and 0.9 eV too high."}, "notes": ["It is in a ferromagnetic supercell of 96 atoms that repeats every 9.4 Å.", "The remaining notes are on the crystal's structure and ground state.", "r²SCAN puts the magnetic metals Cr, Fe and Co too low in energy beside many of their compounds, so one that has been made can seem unstable, most of all where that element is among its competing phases.", "r²SCAN can give a metal moments that are too large, or that the real one lacks, and can choose the wrong order."], "caution": "The crystal's structure or ground state is in some doubt; see the notes after the results.", "structure": {"cell": {"a": 4.898, "b": 6.645, "c": 4.432}, "sites": [["Co", "4c", 0.0361, 0.25, 0.1594], ["Co", "8d", 0.1822, 0.0695, 0.6657], ["C", "4c", 0.3795, 0.25, 0.9444]], "relaxed_in": "r²SCAN", "starting_structure": "a calculated one from the Materials Project"}, "values": {"formation_energy_with_its_atom_put_in_its_element_eV": -0.56, "the_same_with_no_atom_moved_eV": -0.44, "element_as": "graphite (space group P6_3/mmc)", "change_of_net_moment_muB": 2.6}, "ground_state": {"method": "r²SCAN", "program": "dft", "energy_above_hull_meV_per_atom": 234, "magnetic_order": "ferromagnetic"}, "notes_on_the_results": {"notes": ["Since its energy is below zero, the perfect crystal would give up some C to the element.", "Relaxing moves the nearest atoms: 6 Co by 0.02 to 0.12 Å inwards.", "A learned potential (PET-OMat) gave DFT its first guess, and found no other low minimum by pushing the atoms around this vacancy.", "The remaining notes are on the crystal's structure and ground state.", "Learned potentials relaxed some other structures of this formula and put them higher, and DFT didn't calculate them, so one may still be lower."]}, "run_times": {"this_property": ["The learned potential PET-OMat, relaxations of a supercell with a vacancy (95 atoms, 1 defect position): 45 s on 16 vCPUs (AMD EPYC).", "r²SCAN relaxation in a fixed cell, 2 runs (18 k-points, spin-polarised): 5.5 min (96 atoms, 4 steps) and 7.9 min (95 atoms, 5 steps) on 16 vCPUs (AMD EPYC).", "r²SCAN single point, 3 runs (spin-polarised): from 22 s (16 atoms, 108 k-points) to 4.0 min (95 atoms, 18 k-points) on 16 vCPUs (AMD EPYC), summing to 5.2 min.", "r²SCAN single point (95 atoms, 180 k-points, spin-polarised): 15 min on 32 vCPUs (Intel Xeon).", "Together these used 13 vCPU-hours.", "Its runs, timed or not, include those on the perfect crystal, but not any shared ones behind its element's energy."]}}